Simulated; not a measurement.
{"property": "core-level binding energies and their shifts (XPS)", "surface": "hydroxylated monoclinic HfO₂(-111), with 2.3 terminal OH and 2.3 bridging OH per nm²", "species": "Cl2 (chlorine), adsorbed whole. 1 of its Cl is bonded to 1 Hf of the surface. It accepts 1 hydrogen bond.", "structure_from": "r²SCAN+rVV10 in our DFT code relaxed it, after a search with a learned potential. It's the lowest structure found in which the adsorbate stays whole, and its reactions, which may lead lower, weren't searched for. In that functional it lies at -0.76 eV from the clean slab and the free adsorbate.", "series": ["Core levels after adsorption of the halogens on hydroxylated monoclinic HfO₂(-111), with 2.3 terminal OH and 2.3 bridging OH per nm², changing the halogen", "Core levels after adsorption of chlorinating gases on hydroxylated monoclinic HfO₂(-111), with 2.3 terminal OH and 2.3 bridging OH per nm², changing the gas", "Core levels after adsorption of Cl2 on hydroxylated crystalline oxides, changing the oxide", "Core levels after adsorption of Cl2 on hydroxylated HfO₂, changing its form and face", "Core levels after adsorption of Cl2 on the metals, nitrides and oxides that meet in selective deposition, changing the surface", "Core levels after adsorption of Cl2 on monoclinic HfO₂(-111), changing how the surface is ended"], "slab": "The slab was cut from the bulk crystal, with 3 trilayers, of which the lowest is held. Water was split on it, at places that were sought with the learned potential PET-MAD and ranked in r²SCAN+rVV10. Its back has the same ending, which is held too. Here its cell has 12 H, 78 O, 36 Hf and 2 Cl in all, on 1.31 nm², which makes 0.76 of the added species per nm². A terminal OH can lean over to bridge two Hf at almost no change of energy, so an adsorbate can move it. On the like face of ZrO₂ every OH is bridging.", "definition": "A binding energy is the energy that takes one electron out of that atom's core shell, with the other electrons relaxed and the nuclei held, as in the main line of an X-ray photoelectron spectrum (XPS). It counts from the clean face's vacuum level, with the substrate's own lines held where they are on the clean face, as spectra are aligned in practice. A measured spectrum counts from the sample's Fermi level, and so lies several eV lower, so it's the distances between the lines here, the substrate's included, that compare with one. A shift is this line less the other, so that a positive one is a higher binding energy. Its initial-state part is the change in the depth of the shell's Kohn–Sham level without a hole, and its final-state part is the rest, which is negative where the hole is better screened. Satellites, multiplets and vibrations are left out.", "method": "Plane-wave PAW DFT in VASP 6.6.1, in r²SCAN, HSE06 and PBEsol, all on that one structure, with a cutoff of 450 eV, real-space projectors, Gaussian smearing of 0.05 eV, the Γ point, and the Coulomb kernel cut off across the vacuum. The PAW files are H, O, Hf_sv_GW and Cl_GW. Each energy is the difference of two self-consistent total energies, with and without the hole (ΔSCF). The hole is spherical and has no spin, and the rest of the core is frozen. The runs have no spin. The electron leaves the slab. Our own classical correction turns the thin slab, with a hole in every cell, into a thick solid with one hole. It treats the hole as a charge in a layered dielectric (after Komsa and Pasquarello, Phys. Rev. Lett. 110, 095505, 2013), whose permittivity is the slab's own answer to a field in r²SCAN. With a hole the bands' fillings are held, with few or no empty bands, so VASP's warnings of too few bands and of their order are expected. The energy is minimised until a step gains under 3 meV, or for at most 16 steps (twice, if those still gain over 30), in PBEsol from the ground state's orbitals, and then in each other functional from the last one's. That aims at the state which grows out of the ground state, though where the hole pulls an empty level down, electrons can drift into it. Charges are Bader's, from critic2, and count the hole's own. They're only a rough guide to a shift, since a hole makes its atom's basin swell, and the border between two atoms of one element moves easily. So a species' gain of Bader electrons overstates what the hole draws from the slab, most of all where its atom is bonded to the surface. A bond here is a distance within about 0.4 Å of the sum of two covalent radii.", "scale": "The calculation gives only differences, so each functional is made to match one measured line of each element, which no shift depends on: Cl 2p3/2 at 207.39 eV in HCl gas (as given by Beach, 1985); Hf 4f7/2 at 14.2 eV from the Fermi level in hafnium (as given by the X-Ray Data Booklet), with HSE06 made to match r²SCAN on HfCl4 gas instead; O 1s at 539.9 eV in H2O gas (as given by Ozaki et al., 2016). ", "known_errors": "Our lab check was on OH, water and small molecules on oxides, half of them on TiO₂. r²SCAN missed 14 measured shifts between two lines of one element in one sample by 0.30 eV on average, or 11% of their mean size (HSE06 by 0.31 eV and PBEsol by 0.29 eV), and by 1.1 at most, and had the right sign in 14 of the 14 of 0.2 eV or more. It missed 4 distances between lines of unlike elements by 0.34 eV on average, or 0.16% (HSE06 by 0.26 eV and PBEsol by 0.53 eV), and by 0.5 at most. That met our own marks. It had no case like this one, with such a species on this sort of substrate, so these values' errors may be larger. A transition metal's own line in a compound is less sure: r²SCAN missed 6 measured shifts of Ti, Cr, Fe and Co between gases by 0.45 eV on average, or 18% (HSE06 by 0.30 eV). The scale of Hf is set in a metallic crystal, and carries over to other materials less well. On such scales r²SCAN's binding energies of gases were off from measurements by -0.1 to +0.1 eV for Sn, -1.2 to -0.3 eV for Ti, -1.1 to -0.3 eV for Cr, +0.3 to +0.4 eV for Fe and +0.2 to +0.9 eV for Co (at most 0.3%), and no other element was tested. A distance between such a line and another element's has that error too, and shifts between like compounds should be surer. On the molecules by which we chose the PAW files, r²SCAN's shifts differed on average from those of all-electron PySCF, whose whole core relaxes, by 0.09 eV for Cl (3%; 7 molecules; 0.03 eV in the final-state part alone), 0.04 eV for Hf (2%; 3 molecules; 0.25 eV in the final-state part alone) and 0.03 eV for O (2%; 8 molecules; 0.05 eV in the final-state part alone). In tests on a few insulators and semiconductors, a line moved by 0.03 eV on average and 0.16 at most with the holes twice as far apart, at the same coverage (21 holes, in PBEsol); by 0.03 eV on average and 0.10 at most with a thicker slab (9 holes, in PBEsol); by 0.01 eV on average and 0.08 at most with a finer k-mesh (15 holes, in PBEsol); by 0.03 eV on average and 0.13 at most with a cutoff of 600 eV and exact projectors (9 holes, in r²SCAN). Between our thin slabs of one compound, the distance of the substrate's own lines from each other varies by up to about 0.4 eV (0.7 in SrTiO₃). No shift of a surface species from a free molecule was checked against measurements, and such a one also has the error of the face's vacuum level. The lines are for this coverage, and include the field of the species in the other cells. In three PBEsol tests outside metals, a quarter of the coverage moved a line by 0.14 to 0.37 eV, or 14 to 27% of the species' change to the vacuum level. A line also depends on its structure: bonds 0.02 Å shorter moved one molecule's Hf 4f by 0.22 eV.", "substrate": {"about": "Its own lines are of a hole on one atom near the clean slab's middle, which is only 5 Å under its outermost atoms, moved by their initial-state shifts to the mean of that element's atoms there.", "binding_energy_eV": {"Hf 4f7/2": {"r²SCAN": 21.33, "HSE06": 21.31, "PBEsol": 20.97}, "O 1s": {"r²SCAN": 535.2, "HSE06": 535.2, "PBEsol": 535.35}}, "standard_deviation_of_those_atoms'_levels_in_r²SCAN_eV": {"Hf": 0.05, "O": 0.21}, "electronic_permittivity_in_the_slab's_middle_in_r²SCAN": 4.5, "change_of_the_vacuum_level_from_the_clean_face's_in_r²SCAN_eV": 0.18}, "lines": [{"line": "Cl 2p3/2", "atom": "Cl1", "which_is": "Cl in Cl2, bonded to Cl, and to Hf of the surface", "atoms_like_it_with_itself": 1, "bond_lengths_ang": {"Cl": [2.09], "surface Hf": [3.08]}, "height_over_the_clean_face's_outermost_heavy_atom_ang": 1.0, "rerun": "So r²SCAN and HSE06 were run again from r²SCAN's own ground state, which stops sooner, with less of that transfer, and those are the values here. Where a transfer is real, the first value may be the better one. PBEsol's correction for the images takes the new dipole too. At first r²SCAN gave 205.42 eV.", "doubt": "Its energy was slow to settle, probably as electrons drifted into a level that the hole pulls down. So every functional's value may include some or all of that transfer, and a measured line may be split, or lie higher. ", "binding_energy_eV": {"r²SCAN": 205.57, "HSE06": 205.82, "PBEsol": 205.44}, "shifts": [{"from": "free Cl2's Cl bonded to Cl", "eV": {"r²SCAN": -2.35, "HSE06": -2.07, "PBEsol": -2.46}, "initial-state_part_in_r²SCAN_eV": -0.13, "final-state_part_in_r²SCAN_eV": -2.22}], "in_r²SCAN": {"bader_charge_without_and_with_the_hole_e": [0.01, 0.37], "species'_gain_of_bader_electrons_with_the_hole": 0.42, "correction_for_the_hole's_images_already_included_eV": 2.6}}, {"line": "Cl 2p3/2", "atom": "Cl2", "which_is": "Cl in Cl2, bonded to Cl", "atoms_like_it_with_itself": 1, "bond_lengths_ang": {"Cl": [2.09]}, "hydrogen_bonds": ["accepted from O, 2.43 Å from the H"], "height_over_the_clean_face's_outermost_heavy_atom_ang": 1.9, "doubt": "Its energy was slow to settle, probably as electrons drifted into a level that the hole pulls down. So every functional's value may include some or all of that transfer, and a measured line may be split, or lie higher. ", "binding_energy_eV": {"r²SCAN": 204.58, "HSE06": 204.76, "PBEsol": 204.54}, "shifts": [{"from": "free Cl2's Cl bonded to Cl", "eV": {"r²SCAN": -3.34, "HSE06": -3.14, "PBEsol": -3.37}, "initial-state_part_in_r²SCAN_eV": -0.96, "final-state_part_in_r²SCAN_eV": -2.38}], "in_r²SCAN": {"bader_charge_without_and_with_the_hole_e": [-0.16, 0.28], "species'_gain_of_bader_electrons_with_the_hole": 0.43, "correction_for_the_hole's_images_already_included_eV": 2.68}}, {"line": "Hf 4f7/2", "atom": "Hf3", "which_is": "surface Hf bonded to 6 O, and to Cl of the species", "atoms_like_it_with_itself": 1, "bond_lengths_ang": {"O": [2.0, 2.1, 2.12, 2.14, 2.15, 2.25], "species Cl": [3.08]}, "height_over_the_clean_face's_outermost_heavy_atom_ang": -1.9, "binding_energy_eV": {"r²SCAN": 21.52, "HSE06": 21.53, "PBEsol": 21.15}, "shifts": [{"from": "the substrate's own line", "eV": {"r²SCAN": 0.19, "HSE06": 0.23, "PBEsol": 0.18}, "initial-state_part_in_r²SCAN_eV": 0.14, "final-state_part_in_r²SCAN_eV": 0.05}], "in_r²SCAN": {"bader_charge_without_and_with_the_hole_e": [2.63, 2.76], "correction_for_the_hole's_images_already_included_eV": 2.28}}], "agreement_of_the_functionals": {"shifts_whose_sign_they_agree_on": 3, "shifts_whose_sign_they_disagree_on": 0, "their_mean_span": "0.22 eV, or 11% of the shifts' mean size"}, "clean_face's_top_atoms'_binding_energies_in_r²SCAN_eV": ["Hf bonded to 7 O, 1.9 Å deep: 21.28", "Hf bonded to 7 O, 2.2 Å deep: 21.59", "Hf bonded to 6 O, 1.9 Å deep: 21.52"], "structure": {"about": "In Å, with z along the outward normal. The atoms with lines are numbered, and the rest of the species and the slab's nearest atoms follow.", "cell_ang": [[11.87, 0.0, 0.0], [-4.945, 11.033, 0.0], [0.0, 0.0, 23.0]], "atoms": ["Cl1 0.00 0.00 0.00", "Cl2 -1.65 0.87 0.94", "Hf3 -0.98 0.62 -2.86", "O -0.93 0.42 -4.85", "O 1.05 1.20 -2.79", "O -2.22 -0.95 -2.17", "O 0.14 -1.20 -2.97", "O -1.41 2.67 -2.33", "O -3.05 1.07 -3.62", "O 1.79 -1.05 -0.96", "H -3.00 2.34 -0.45", "H 2.53 -0.96 -0.34", "H 1.06 -2.84 -1.17", "O -3.78 2.45 -1.00", "Hf 2.13 -0.63 -2.98", "Hf -2.71 1.21 -5.72", "Hf -4.01 -0.90 -3.21", "Hf -1.13 -2.79 -2.69", "Hf -3.48 3.02 -2.91"]}, "run_times": ["the ground state of a slab in VASP, in PBEsol and then r²SCAN and then HSE06, with its answer to a field (128 atoms): 4,105 s on 16 vCPUs (AMD EPYC).", "a core hole of a slab in VASP, in PBEsol and then r²SCAN and then HSE06, 3 runs (128 atoms): 2,419 to 3,078 s each on 16 vCPUs (AMD EPYC, Intel Xeon).", "a core hole of a slab in VASP, in r²SCAN and then HSE06 (128 atoms): 2,265 s on 16 vCPUs (Intel Xeon)."]}